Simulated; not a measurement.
{"formula": "ScSe", "space_group": "P6_3/mmc", "property": "electric field gradients and quadrupole couplings", "method": {"name": "r²SCAN", "program": "dft", "known_error": "In our tests on 74 crystals, 83 quadrupole couplings of various elements lay typically 10% from the measured ones, and within 25% four times in five, though small ones can be far off."}, "notes": ["The gradients are for atoms at rest. Vzz is the tensor's principal value of largest size. A coupling is the size of eQVzz/h, for the isotope's tabulated quadrupole moment Q (Stone, IAEA, INDC(NDS)-0833, 2021). A site's number counts its element's sites in the structure's order."], "caution": "Some of these results are doubtful; see the notes after them.", "values": {"sites": {"Sc": {"Vzz_1e21_V_per_m2": -0.93, "asymmetry": 0.0, "Vzz_axis": "along c", "isotope": "45Sc", "quadrupole_coupling_size_MHz": 4.95, "highest_NQR_line_MHz": 1.06}, "Se1": {"Vzz_1e21_V_per_m2": 1.07, "asymmetry": 0.0}, "Se2": {"Vzz_1e21_V_per_m2": 2.2, "asymmetry": 0.0}}}, "structure": {"cell": {"a": 3.82, "c": 12.897}, "sites": [["Sc", "4f", "1/3", "2/3", 0.6174], ["Se", "2a", 0, 0, 0], ["Se", "2c", "1/3", "2/3", 0.25]], "relaxed_in": "r²SCAN", "starting_structure": "a calculated one from the Open Quantum Materials Database"}, "ground_state": {"method": "r²SCAN", "program": "dft", "energy_above_hull_meV_per_atom": 0, "magnetic_order": "none"}, "notes_on_the_results": {"notes": ["At Se1 and Se2, a coarser mesh of k-points may change the gradient by up to a quarter, or by 0.04 × 10²¹ V/m² where it is small."]}, "run_times": {"this_property": ["r²SCAN single point with electric field gradients (8 atoms, 3,087 k-points): 9 s on 16 vCPUs (AMD EPYC).", "r²SCAN single point with electric field gradients (8 atoms, 1,445 k-points): 18 s on 4 vCPUs (AMD EPYC).", "Together these used 3.6 vCPU-minutes."]}}